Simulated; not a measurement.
{"formula": "SrUSn2S6", "space_group": "R3", "property": "relaxed structure and formation energy", "method": {"name": "r²SCAN+rVV10", "program": "dft", "known_error": "On compounds of Pa to Cm in our tests, with or without rVV10, it missed over 50 measured formation enthalpies by 0.07 to 0.08 eV per atom and 147 volumes by 2.2% on average. Its competing phases and elements may have used any of our builds. Put on one zero, their energies agreed within 0.13 meV per atom in nine of ten, but about one magnetic run in fifty ended in another state."}, "notes": ["A learned potential took the relaxation's first steps, and DFT finished it. No distortion of lower symmetry was looked for, except any that an order of spins or orbitals brings, so the crystal may be unstable against one.", "The values with spin–orbit coupling rest on a further run, with no atom moved. All the others leave it out. With Pa to Cm we haven't tested the coupling's effect on the formation energy against measurement, and it can differ much between functionals and between programs.", "The hull is built from a list of measured and predicted phases of these elements, in the same method. Most of those were relaxed by a learned potential and then loosely by DFT, which in a few left the potential's cell as it was.", "In our tests the cohesive energies of Th to Cm missed by up to 1 eV per atom.", "A label such as Sn1 counts that element's sites, in the structure's order.", "Our list of phases has no other structure of this formula, so none was compared.", "Uranium has no stable isotope, so this crystal is radioactive.", "Its two gaps alone don't show whether spin–orbit coupling has inverted the bands.", "With spin–orbit coupling a gap in r²SCAN+rVV10 is usually too narrow, unless the bands are inverted, so it needn't be nearer the real one than the gap without."], "caution": "Some of these results are doubtful; see the notes after them.", "structure": {"cell": {"a": 7.12, "c": 18.189}, "sites": [["Sr", "3a", 0, 0, 0], ["U", "3a", 0, 0, 0.4849], ["Sn", "3a", 0, 0, 0.2835], ["Sn", "3a", 0, 0, 0.7948], ["S", "9b", 0.0048, 0.3791, 0.2224], ["S", "9b", 0.0253, 0.7315, 0.3939]], "relaxed_in": "r²SCAN+rVV10", "before_relaxation": {"source": "a calculated one from the Alexandria database", "space_group": "R3", "cell": {"a": 7.174, "c": 18.62}, "sites": [["Sr", "3a", 0, 0, 0], ["U", "3a", 0, 0, 0.4878], ["Sn", "3a", 0, 0, 0.2898], ["Sn", "3a", 0, 0, 0.7986], ["S", "9b", 0.0078, 0.3804, 0.2248], ["S", "9b", 0.017, 0.7285, 0.399]]}}, "values": {"formation_energy_eV_per_atom": -1.158, "energy_above_hull_meV_per_atom": 165, "cohesive_energy_eV_per_atom": 4.49, "band_gap_eV": 0.6, "gap_is_direct": false, "least_direct_gap_eV": 0.67, "density_g_per_cm3": 4.71, "volume_Å3_per_atom": 26.61, "magnetic_order": "none", "formation_energy_with_spin_orbit_eV_per_atom": -1.171, "band_gap_with_spin_orbit_eV": 0.38, "least_direct_gap_with_spin_orbit_eV": 0.49, "dimensions_of_bonding": 3, "is_polar": true, "nearest_neighbours_Å": {"U–S": 2.56, "Sn–S": 2.75, "Sr–S": 2.92}, "neighbours": {"Sr": "6 S (3 at 2.92 and 3 at 3.03 Å) [SrS₆ octahedron, angles 81 to 107°]", "U": "6 S (3 at 2.56 and 3 at 2.60 Å) [US₆ octahedron, angles 83 to 97°]", "Sn1": "6 S (3 at 2.84 and 3 at 2.90 Å) [SnS₆ octahedron, angles 76 to 106°]", "Sn2": "6 S (3 at 2.75 and 3 at 2.84 Å) [SnS₆ octahedron, angles 76 to 101°]", "S1": "1 U at 2.56 Å, 2 Sn at 2.84 and 2.90 Å and 1 Sr at 3.03 Å", "S2": "1 U at 2.60 Å, 2 Sn at 2.75 and 2.84 Å and 1 Sr at 2.92 Å"}, "shortest_distances_of_other_pairs_Å": {"U–Sn": 3.66, "Sr–Sn": 3.73}, "lowest_mixture_of_other_formulas": [{"formula": "SrU2S5", "space_group": "P2_1/c", "share_of_atoms": 0.4, "formation_energy_eV_per_atom": -2.016, "structure_is_from": "the Materials Project"}, {"formula": "Sn2S3", "space_group": "Pnma", "share_of_atoms": 0.25, "formation_energy_eV_per_atom": -0.523, "structure_is_from": "the Materials Project"}, {"formula": "SrSnS3", "space_group": "Pnma", "share_of_atoms": 0.25, "formation_energy_eV_per_atom": -1.339, "structure_is_from": "the Materials Project"}, {"formula": "SnS", "space_group": "Pnma", "share_of_atoms": 0.1, "formation_energy_eV_per_atom": -0.522, "structure_is_from": "the Materials Project"}], "energy_above_that_mixture_meV_per_atom": 165}, "notes_on_the_results": {"notes": ["With a gap as narrow as this crystal's, r²SCAN+rVV10 can put the wrong valley lowest, as it does in Ge.", "Through its 6 S, Sr shares a face with 1 Sn, edges with 3 Sn, and corners with 6 U and 3 Sn. Through its 6 S, U shares a face with 1 Sn, edges with 3 Sn, and corners with 6 Sr and 3 Sn. Through its 6 S, Sn1 shares a face with 1 U, edges with 3 Sr, and corners with 3 U and 6 Sn (Sn–S–Sn 121 to 139°). Through its 6 S, Sn2 shares a face with 1 Sr, edges with 3 U, and corners with 3 Sr and 6 Sn (Sn–S–Sn 121 to 139°).", "The formation energy is relative to fcc Sr (ferromagnetic in r²SCAN+rVV10, unlike the real metal; the moments lower that metal by about 8 meV per Sr atom), α-U, grey Sn and orthorhombic S₈.", "No moments survive from a start with parallel spins.", "The band gap is indirect, from Γ to the zone-boundary point k = (0, 0.5, 1). The least direct gap lies at Γ. Here k is in the reciprocal axes of the conventional cell.", "At its size, the gap in r²SCAN+rVV10 is typically 20 to 40% too narrow, by our tests, and can be under half the real one."]}, "run_times": {"relaxation_and_ground_state": ["The learned potential PET-OMat, first guess at the structure, which DFT may not use (10 atoms): 11 s on 4 vCPUs (AMD EPYC).", "r²SCAN+rVV10 single point, 4 runs (10 atoms): from 12 s (4×4×4 k-mesh) to 35 s (50 k-points, spin-polarised) on 4 vCPUs (Intel Xeon), summing to 90 s.", "r²SCAN+rVV10 relaxation (10 atoms, 4×4×4 k-mesh, 7 steps): 1.9 min on 16 vCPUs (Intel Xeon).", "r²SCAN+rVV10 single point with band energies (10 atoms, 98 k-points, bands at 89 k-points): 14 s on 16 vCPUs (Intel Xeon).", "r²SCAN+rVV10 single point with band energies (10 atoms, 98 k-points, bands at 13 k-points): 14 s on 4 vCPUs (Intel Xeon).", "r²SCAN+rVV10+SOC single point with band energies, 2 runs (10 atoms, 4×4×4 k-mesh): 13 s (with a search for the band edges over many further k-points) and 15 s (bands at 10 k-points) on 16 vCPUs (Intel Xeon).", "Together these used 49 vCPU-minutes."]}}